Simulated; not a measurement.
{"formula": "VTc", "space_group": "Pm-3m", "property": "Bader charges", "method": {"name": "r²SCAN, with Bader's analysis of the density", "program": "our DFT code", "known_error": "In our tests on over 100 crystals, our DFT code's and VASP's mean charges of an element differed by 0.01 e in the median, and by about 0.3 e at most, in perchlorates, where our DFT code's match a calculation with all the electrons."}, "notes": ["A Bader charge is not an oxidation state: in a salt it's usually smaller, and in an alloy it also counts how the atoms share the space.", "Our own script averages the atoms' charges, and gives any maximum of the density on a bond between two like atoms of a non-metal or metalloid to those atoms.", "Electrons between the atoms, as in an electride, count as an atom's unless the density has a maximum there."], "values": {"mean_charges_e": {"V": 0.98, "Tc": -0.98}, "mean_basin_volumes_Å3": {"V": 9.6, "Tc": 17.6}}, "structure": {"cell": {"a": 3.006}, "sites": [["V", "1a", 0, 0, 0], ["Tc", "1b", 0.5, 0.5, 0.5]], "relaxed_in": "r²SCAN", "starting_structure": "a measured one from the Crystallography Open Database"}, "ground_state": {"method": "r²SCAN", "program": "our DFT code", "energy_above_hull_meV_per_atom": 0, "magnetic_order": "none"}, "run_times": {"this_property": ["Our DFT code, r²SCAN single point with Bader charges (2 atoms, 8,788 k-points): 6 s on 4 vCPUs (AMD EPYC)."]}}